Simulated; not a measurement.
{"formula": "ZnGaAlSe4", "space_group": "I-4", "property": "Raman spectrum", "method": {"name": "harmonic modes at Γ, from force constants, Born charges and Raman tensors by perturbation theory in r²SCAN, with Placzek's formula for a powder's areas at 532 nm and 300 K, off resonance", "program": "The DFT code, with our own scripts for the modes, their symmetries and their areas", "known_error": "In our tests on 40 insulators, half of 110 measured Raman lines were met within 1.4%, and nine in ten within 7%; the line of largest area was the one that is measured strongest in 8 of 10 crystals (whose spectra we took from memory), and no efficiency was set against a measured one."}, "notes": ["Strongest means of largest area. Widths aren't calculated, and a narrow line may stand taller.", "Only a few kinds of bond are examined in naming a mode's motion, so it may also stretch others.", "Stability away from Γ wasn't calculated.", "The remaining notes are on the crystal's structure and ground state.", "The gap in r²SCAN is typically 20 to 30% too narrow, by our tests."], "caution": "Some of these results are doubtful; see the notes after them.", "values": {"lines_allowed_by_symmetry": 13, "strongest_line_cm-1": 140, "strongest_line_percent_of_area": 64, "strongest_line_efficiency_1e-9_per_cm_per_sr": 1900, "total_efficiency_1e-9_per_cm_per_sr": 2900, "lines": [{"frequency_cm-1": 83, "symmetry": "E", "area_percent_of_strongest": 7, "kinetic_energy_and_motion": "Se 59%, Zn 29%"}, {"frequency_cm-1": 103, "symmetry": "B", "area_percent_of_strongest": 2, "kinetic_energy_and_motion": "Zn 44%, Se 42%"}, {"frequency_cm-1": 117, "symmetry": "E", "area_percent_of_strongest": 13, "kinetic_energy_and_motion": "Se 68%, Ga 17%"}, {"frequency_cm-1": 125, "symmetry": "B", "area_percent_of_strongest": 9, "kinetic_energy_and_motion": "Se 67%, Ga 32%"}, {"frequency_cm-1": 140, "symmetry": "A", "area_percent_of_strongest": 100, "kinetic_energy_and_motion": "Se 100%"}, {"frequency_cm-1": 187, "symmetry": "A", "area_percent_of_strongest": 11, "kinetic_energy_and_motion": "Se 100%"}, {"frequency_cm-1": 194, "symmetry": "E", "area_percent_of_strongest": 3, "kinetic_energy_and_motion": "Zn 52%, Se 46%"}, {"frequency_cm-1": 208, "symmetry": "A", "area_percent_of_strongest": 4, "kinetic_energy_and_motion": "Se 100%"}, {"frequency_cm-1": 217, "symmetry": "B", "area_percent_of_strongest": 2, "kinetic_energy_and_motion": "Se 61%, Zn 39%"}, {"frequency_cm-1": 230, "symmetry": "B", "area_percent_of_strongest": 3, "kinetic_energy_and_motion": "Ga 50%, Se 49%; stretches Ga–Se"}, {"frequency_cm-1": 246, "symmetry": "E", "area_percent_of_strongest": "<1", "kinetic_energy_and_motion": "Ga 56%, Se 44%; stretches Ga–Se"}, {"frequency_cm-1": 344, "symmetry": "E", "area_percent_of_strongest": "<1", "kinetic_energy_and_motion": "Al 82%, Se 17%; stretches Al–Se"}, {"frequency_cm-1": 368, "symmetry": "B", "area_percent_of_strongest": "<1", "kinetic_energy_and_motion": "Al 82%, Se 16%; stretches Al–Se"}], "optical_modes_by_where_symmetry_allows_them": {"Raman": "3A", "Raman and infrared": "5B + 5E"}, "mean_electronic_permittivity": 6.14}, "structure": {"cell": {"a": 5.566, "c": 10.94}, "sites": [["Zn", "2a", 0, 0, 0], ["Ga", "2c", 0, 0.5, 0.25], ["Al", "2b", 0, 0, 0.5], ["Se", "8g", 0.2362, 0.2539, 0.6309]], "relaxed_in": "r²SCAN", "starting_structure": "a calculated one from the Open Quantum Materials Database"}, "ground_state": {"method": "r²SCAN", "program": "dft", "energy_above_hull_meV_per_atom": 1, "magnetic_order": "none"}, "notes_on_the_results": {"notes": ["In the vibration at 140 cm⁻¹, with the largest move of an atom taken as 0.1 Å, the first-order changes of length include +0.03 Å for Al–Se (2.40 Å long), +0.04 Å for Ga–Se (2.42 Å long) and +0.04 Å for Zn–Se (2.47 Å long).", "With a least direct gap of only 2.55 eV in r²SCAN, the Raman strengths are rough, and in our test a gap of 1.2 eV gave ZnO the wrong strongest line. They grow fast as a gap narrows, so any error in the gap shows in them, and a laser of 2.33 eV that is near the real gap, or above it, gives other strengths, by resonance.", "Polar modes are given at their transverse frequencies, with only the Raman area that is scattered within about 15 cm⁻¹ of those. Their longitudinal and oblique waves scatter at other frequencies, up to 386 cm⁻¹, and are left out of the lines, the total and the shares."]}, "run_times": {"this_property": ["r²SCAN DFPT Γ-point phonons, permittivity and Born charges with their ground state (7 atoms, 5×5×5 k-mesh, further k-points of its own for the field's response): 26 s on 16 vCPUs (AMD EPYC).", "r²SCAN DFPT Raman tensors and χ⁽²⁾ with their ground state (7 atoms, 4×4×4 k-mesh, 6×6×6 k-mesh for the density and further k-points of its own for the field's response): 62 s on 16 vCPUs (Intel Xeon).", "Together these used 23 vCPU-minutes."]}}